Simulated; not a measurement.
{"formula": "CoO", "space_group": "Fm-3m", "property": "a calculation that gave no result", "of": "relaxed structure and ground state", "method": {"name": "LAK", "program": "VASP 6.6.1", "in_general": "The crystal is relaxed with density functional theory in VASP, a plane-wave PAW code, using LAK, a meta-GGA functional, with spin. DFT starts from a learned potential's guess (PET-MAD or PET-OMat) where that lies near the starting structure, and from the starting structure too where the guess goes far. A few collinear magnetic orders are tried wherever a moment survives, and the relaxation keeps the starting symmetry unless such an order lowers it. All this is at 0 K, for perfectly ordered crystals, without zero-point energy, spin–orbit coupling, a Hubbard U or long-range dispersion forces. VASP gives the energies, forces and stresses, and our own optimiser moves the atoms and the cell, with the stress corrected for the finite cutoff."}, "notes": ["Its times may leave out other runs that it had begun."], "structure": {"relaxed_in": null, "starting_structure": "a measured one from the Crystallography Open Database", "before_relaxation": {"space_group": "Fm-3m", "cell": {"a": 4.263}, "sites": [["Co", "4a", 0, 0, 0], ["O", "4b", 0.5, 0.5, 0.5]]}}, "notes_on_the_results": {"notes": ["The electrons settled in another state when the bands were calculated."]}, "run_times": {"this_calculation": ["VASP, LAK single point, 22 runs: from 20 s (2 atoms, 6×6×6 k-mesh, spin-polarised, light settings) to 3.6 min (8 atoms, 216 k-points, spin-polarised, light settings) on 4 vCPUs (AMD EPYC), summing to 28 min.", "The learned potential PET-OMat, finite-difference Hessian to precondition DFT's relaxation, 6 runs: from 5 s to 10 s (both of those: 2 atoms) on 4 vCPUs (AMD EPYC), summing to 49 s.", "VASP, LAK relaxation, 3 runs (spin-polarised): from 1.9 min (2 atoms, 13×13×13 k-mesh, 3 steps) to 4.0 min (2 atoms, 18×18×18 k-mesh, 3 steps) on 4 vCPUs (AMD EPYC), summing to 9.5 min.", "VASP, LAK relaxation, 3 runs (spin-polarised): from 2.6 min (2 atoms, 13×13×13 k-mesh, 5 steps) to 16 min (4 atoms, 2,916 k-points, 6 steps) on 16 vCPUs (AMD EPYC), summing to 21 min.", "VASP, LAK single point with band energies, 2 runs (4 atoms, 2,916 k-points, bands at 155 k-points, spin-polarised): 5.3 to 8.3 min each on 16 vCPUs (Intel Xeon).", "Together these used 12 vCPU-hours."]}}